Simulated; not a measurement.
{"formula": "Sr2AgZn3Si4", "space_group": "P-4m2", "property": "optical response and colour of a metal", "method": {"name": "r²SCAN", "program": "dft", "known_error": "In our tests on 21 metals, its reflectance near 633 nm missed the measured one by 4 percentage points in the median, but by 19 to 28 in copper, TiN and AuAl₂, and in an earlier test by 38 in VN."}, "notes": ["The spectrum is that of independent particles, without local fields or spin–orbit coupling. The free electrons' damping isn't calculated, but taken as 0.1 eV. The transitions between bands are smeared by 0.1 eV, and their lifetimes, which would smooth peaks and dips, are left out.", "A reflectance is a flat surface's at normal incidence, and the colour is that of its mirror reflection in daylight. They and ε are means over polarisations. The film is free-standing and has that mean ε, and the sunlight is AM1.5G. The sphere is far smaller than the wavelength, and a value for a range is a mean over photon energy. The dip is the lowest clear local minimum from 390 to 750 nm, and its place is only rough.", "The lowest plasmon is taken as the first energy at which ε₁ rises through zero with an ε₂ under 2, or under 5 if that zero is sharp. The strongest peak of energy loss can lie far higher. Over 8 eV ε₁ often grazes zero, so the plasmon can be many eV wide, and another zero could have counted. Its energy hasn't been tested against measurement."], "structure": {"cell": {"a": 4.271, "c": 10.611}, "sites": [["Sr", "2g", 0, 0.5, 0.2512], ["Ag", "1a", 0, 0, 0], ["Zn", "1b", 0.5, 0.5, 0], ["Zn", "2g", 0, 0.5, 0.6331], ["Si", "1c", 0.5, 0.5, 0.5], ["Si", "1d", 0, 0, 0.5], ["Si", "2g", 0, 0.5, 0.8642]], "relaxed_in": "r²SCAN", "starting_structure": "a calculated one from the Alexandria database"}, "values": {"unscreened_plasma_energy_of_free_electrons_eV": 4.52, "least_unscreened_plasma_energy_over_polarisations_eV": 2.24, "polarisation_of_plasmon_and_onset": "across c", "lowest_plasmon_eV": 13.76, "interband_onset_eV": null, "reflectance_percent": {"450 nm": 51, "550 nm": 44, "633 nm": 47, "650 nm": 48}, "permittivity_at_633_nm": {"ε1": 6.2, "ε2": 15}, "dip_in_reflectance": {"wavelength_nm": 570, "reflectance_percent": 43}, "interband_ε2": {"0.5 eV": 48, "0.75 eV": 30, "1 eV": 20, "1.25 eV": 13, "1.5 eV": 13, "2 eV": 15, "3 eV": 20, "5 eV": 6.6}, "colour_CIELAB": {"L*": 73, "a*": 3, "b*": -6, "C*": 7}, "sunlight_absorbed_by_an_opaque_piece_percent": 45, "daylight_through_a_10_nm_film_percent": 27, "width_of_hyperbolic_range_eV": 0.0, "absorption_of_a_small_sphere_in_water_um2_per_um3": {"400 to 700 nm": 13, "700 to 1350 nm": 6.2}, "mean_interband_ε2_from_800_to_2500_nm": 22}, "ground_state": {"method": "r²SCAN", "program": "dft", "energy_above_hull_meV_per_atom": 70, "magnetic_order": "none"}, "notes_on_the_results": {"notes": ["The free electrons' plasma energy is 4.52 eV (5.3 across c and 2.2 along c). The plasmon is given for light polarised across c, where the crystal conducts best. That polarisation's ε₁ first rises through zero at 1.99 eV, but with an ε₂ of 11 that is too damped to count as a plasmon. The lowest zero that is sharp, or has little loss, is the plasmon at 13.76 eV.", "Up to 8 eV, the mean ε₂ of the transitions between bands has a local peak of 21 at 2.8 eV. For light polarised across c, the ε₂ of the transitions between bands is already over 1 at 0.3 eV, the lowest energy that is looked at, so no onset is given. A clear window, in which it stays under 1 just above the plasmon, is looked for only where the plasmon lies under 5 eV.", "At 633 nm, by axis, ε is −0.59 + 11i across c and 20 + 23i along c. Depending on the polarisation, it reflects 44% across c and 52% along c, a contrast of 7 points by the unrounded values.", "Between 0.5 and 5 eV, a small sphere of it in water absorbs with its most prominent peak at 1.97 eV, where its cross-section for each volume is 14 μm² per μm³ and ε is −0.36 + 11i for the polarisation that absorbs most. By 5 eV that cross-section has risen further, to 79. The sphere's plasmon needs ε₁ near −3.5 and a small ε₂.", "From 0.86 eV to 1.98 eV, ε₁ is negative for one polarisation and positive for another, and that is the widest of several such stretches. But to count as hyperbolic it has to be larger in size than ε₂ in both, and no such range is 0.05 eV wide. Within that stretch it comes nearest at 1.20 eV, where ε is −16 + 19i across c and 6.6 + 7.6i along c."]}, "run_times": {"this_property": ["r²SCAN single point with independent-particle optics (10 atoms, 294 k-points, 147-point k-mesh for the optics, 113 bands, k·p interpolation between the k-points): 78 s on 4 vCPUs (AMD EPYC)."]}}